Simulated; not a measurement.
{"material": "amorphous In₈₉Si₁₁ oxide", "family": "amorphous oxide semiconductors", "design": {"base": "In", "second": "Si", "second_percent": 11, "third": null, "third_percent": 0, "fourth": null, "fourth_percent": 0}, "nominal_atomic_percent": {"In": 34.83, "O": 60.86, "Si": 4.31}, "method": "One cell of this glass, which learned potentials quenched from the melt and DFT then relaxed. One cell's values scatter about the glass's. Springs kept the hot anions from pairing. So fast a quench leaves more disorder than a real glass has, and the composition may really crystallise or unmix. VASP then calculated the cells in r²SCAN+rVV10 at one k-point, without spin. A cell counts as relaxed if no force is over 0.15 eV/Å. A learned potential proposes how the ions follow a strain or a field, and directions in which it slides are pinned. That can leave one cell's modulus a fifth too high. The moduli are Voigt's averages, an upper bound. Neighbours are counted within 1.32 times the cation's usual distance to its three nearest anions, and their means are over the cations. The mean bond length averages each kind of bond's median. The formation energy is from the elements' crystals and molecules, whose runs had their own cutoff and k-meshes, with no correction. The electrons' responses are plain r²SCAN's. ε∞ is from our DFT code, by perturbation theory on a 3×3×3 mesh, with the cells as VASP had relaxed them. The ions' part of κ is VASP's, with Born charges from a finite field at one k-point. The spectrum is VASP's, of independent electrons on a 3×3×3 mesh, with the empty bands raised by HSE06's shift. Tauc's line is fitted where α is 30,000 to 200,000 per cm, and no gap is given where it ends well below the cells' lowest transitions. The index is at 633 nm, from our DFT code's ε∞, with that spectrum's dispersion.", "check_against_measurements": {"summary": "Against measurements on dense films and bulk glasses of oxides and oxynitrides, this method's mean error, and its root-mean-square error in a change, were: density 1% low and 5% (45 cases); Young's modulus 18% low and 21% (29 cases); index 1% high and 3% (34 cases); dielectric constant κ 3% low and 37% (76 cases); Tauc gap 13% low and 23% (31 cases, and 1 with no value). Over amorphous materials of all sorts, they were 1% high and 2% for 50 bond lengths, and 1% high and 13% for 53 coordination numbers. No formation energy or thermal conductivity was compared. Those cases had ε∞ from VASP's finite field at one k-point, so the index and κ with our DFT code's ε∞ haven't been compared with measurements.", "properties": {"density": {"bar": "met", "least_change_taken_as_resolved": "12%"}, "Young's modulus": {"bar": "missed, with an error in a change of 21% (23% among films), against a bar of 11% and 64% for predicting no change", "least_change_taken_as_resolved": "26%"}, "refractive index": {"bar": "missed, with an error in a change of 4.1% among films, against a bar of 3.5% and 19% for predicting no change", "least_change_taken_as_resolved": "7%"}, "dielectric constant κ": {"bar": "missed, with an error in a change of 37% (45% among films), against a bar of 15% and 90% for predicting no change", "least_change_taken_as_resolved": "57%"}, "mean bond length": {"bar": "missed, with an error in a change of 2.7% among films, against a bar of 2% and 22% for predicting no change", "least_change_taken_as_resolved": "4%"}, "mean coordination number": {"bar": "missed, with an error in a change of 13% (15% among films), against a bar of 10% and 69% for predicting no change", "least_change_taken_as_resolved": "17%"}}}, "atoms_in_the_cell": {"In": 36, "O": 62, "Si": 4}, "density_g_per_cm3": 6.426, "youngs_modulus_gpa": 96.618, "mean_coordination": 5.55, "mean_bond_length_angstrom": 2.134, "formation_energy_ev_per_atom": -1.912, "static_dielectric_constant": 16.015, "refractive_index": 2.109, "bulk_modulus_gpa": 98.375, "shear_modulus_gpa": 36.151, "electronic_dielectric_constant": 4.203, "hse06_gap_between_levels_at_gamma_ev": 2.188, "failures": [], "structure_from_the_learned_potential": {"cubic_cell_side_angstrom": 11.142, "positions_angstrom": {"In": [[5.581, 9.019, 8.201], [10.514, 3.857, 4.618], [8.744, 10.637, 1.247], [1.553, 6.166, 2.475], [1.229, 2.332, 8.012], [7.999, 7.776, 6.438], [1.987, 1.855, 2.973], [6.6, 0.478, 6.442], [7.459, 4.616, 2.775], [7.557, 5.686, 8.719], [1.614, 4.804, 10.532], [6.54, 9.428, 4.084], [9.071, 2.333, 9.083], [3.24, 11.004, 8.134], [4.381, 3.888, 2.798], [7.121, 2.499, 0.72], [7.643, 3.947, 6.005], [9.874, 5.832, 0.608], [1.518, 7.823, 8.978], [2.135, 5.041, 5.626], [5.254, 2.862, 8.903], [5.301, 6.239, 5.306], [11.064, 9.263, 5.785], [9.46, 8.32, 9.257], [0.225, 0.037, 10.515], [3.094, 1.683, 0.033], [3.879, 5.93, 8.179], [3.774, 8.622, 0.123], [7.227, 7.926, 0.519], [10.481, 2.535, 1.337], [2.862, 8.284, 5.536], [8.999, 7.281, 3.419], [4.62, 5.359, 0.059], [4.289, 2.735, 5.829], [10.841, 5.214, 8.001], [0.821, 9.122, 2.283]], "O": [[0.251, 3.571, 9.353], [4.76, 0.882, 5.032], [3.156, 5.119, 1.611], [10.712, 0.976, 8.366], [6.139, 2.622, 6.898], [9.117, 1.081, 2.559], [8.604, 9.241, 10.883], [5.896, 4.202, 1.255], [4.055, 10.659, 0.705], [5.839, 9.611, 10.346], [8.877, 4.085, 7.867], [7.734, 9.106, 2.377], [8.402, 0.973, 7.456], [0.203, 9.219, 9.778], [8.822, 5.126, 4.379], [6.934, 5.76, 6.681], [3.415, 3.613, 10.196], [8.828, 3.819, 1.169], [8.074, 6.373, 1.832], [4.11, 4.712, 6.514], [3.333, 9.077, 9.174], [1.314, 8.344, 6.977], [1.974, 0.78, 9.515], [2.934, 3.352, 4.359], [2.966, 10.387, 6.147], [7.376, 0.278, 4.44], [3.324, 6.513, 4.514], [2.453, 0.055, 3.719], [4.436, 9.499, 4.23], [9.547, 6.824, 7.688], [8.715, 2.503, 4.891], [10.731, 7.242, 2.109], [4.476, 7.56, 6.964], [3.264, 2.064, 7.564], [1.177, 1.589, 0.853], [7.243, 7.844, 8.465], [7.0, 2.476, 2.889], [10.605, 0.149, 5.862], [3.038, 6.455, 10.06], [1.803, 5.763, 7.658], [5.536, 5.047, 9.218], [0.678, 5.479, 4.232], [6.875, 7.375, 4.481], [6.757, 0.418, 0.775], [5.301, 7.263, 0.542], [5.841, 4.469, 4.237], [0.455, 3.7, 6.467], [8.474, 6.516, 10.382], [2.257, 7.96, 1.398], [10.863, 10.454, 1.311], [0.169, 6.317, 9.892], [0.409, 4.663, 1.096], [1.187, 8.669, 4.228], [4.949, 1.229, 10.234], [9.603, 1.302, 10.89], [6.707, 9.498, 6.255], [5.279, 11.06, 7.948], [9.56, 9.692, 7.584], [9.36, 8.429, 5.011], [0.142, 2.611, 3.247], [3.765, 2.143, 1.934], [7.189, 2.879, 9.829]], "Si": [[8.074, 1.543, 3.702], [5.462, 11.02, 11.066], [3.661, 10.861, 4.715], [9.793, 0.126, 7.248]]}}, "structure_relaxed_by_dft": {"cubic_cell_side_angstrom": 11.062, "positions_angstrom": {"In": [[5.461, 8.943, 8.178], [10.428, 3.76, 4.641], [8.827, 10.622, 1.284], [1.625, 6.118, 2.465], [1.277, 2.3, 8.105], [7.862, 7.626, 6.421], [2.049, 1.72, 2.869], [6.442, 0.415, 6.471], [7.451, 4.697, 2.817], [7.395, 5.557, 8.808], [1.576, 4.59, 10.49], [6.754, 9.349, 4.063], [9.127, 2.495, 9.083], [2.85, 10.574, 7.693], [4.497, 3.691, 2.801], [7.15, 2.544, 0.717], [7.466, 3.944, 5.963], [9.88, 5.835, 0.615], [1.483, 7.785, 9.048], [2.108, 4.824, 5.49], [5.334, 2.939, 8.835], [5.219, 6.279, 5.237], [10.781, 9.296, 5.912], [9.323, 8.314, 9.173], [0.226, 0.029, 10.466], [3.112, 1.553, 10.93], [3.735, 5.798, 8.135], [3.819, 8.712, 0.238], [7.301, 7.948, 0.618], [10.444, 2.54, 1.419], [2.509, 7.92, 5.775], [9.245, 7.219, 3.468], [4.617, 5.514, 0.211], [4.014, 2.386, 5.85], [10.737, 5.286, 7.861], [1.051, 9.22, 2.512]], "O": [[0.084, 3.552, 9.279], [4.679, 0.775, 4.757], [3.189, 4.977, 1.633], [10.576, 1.011, 8.397], [5.935, 2.546, 6.838], [9.055, 1.151, 2.617], [8.557, 9.302, 10.787], [5.921, 4.261, 1.262], [4.09, 10.739, 0.582], [5.895, 9.654, 10.218], [8.802, 4.205, 7.754], [7.945, 9.055, 2.386], [8.209, 1.109, 7.516], [0.136, 9.102, 9.853], [8.822, 5.165, 4.422], [6.705, 5.67, 6.755], [3.039, 3.253, 9.521], [8.809, 3.849, 1.251], [8.151, 6.405, 1.882], [3.768, 4.309, 6.707], [3.374, 8.814, 9.2], [1.37, 9.046, 7.244], [1.998, 0.56, 9.393], [2.968, 3.22, 4.235], [3.411, 9.784, 5.676], [7.357, 0.31, 4.527], [3.24, 6.391, 4.494], [2.457, 10.815, 3.406], [4.806, 9.522, 3.417], [9.694, 7.045, 7.446], [8.62, 2.559, 4.909], [10.818, 7.224, 2.065], [4.392, 7.384, 6.946], [2.474, 1.39, 6.771], [1.204, 1.678, 0.749], [7.152, 7.724, 8.457], [6.898, 2.511, 2.923], [10.369, 0.286, 5.857], [2.943, 6.185, 10.043], [1.732, 6.267, 7.293], [5.371, 5.032, 9.296], [0.641, 5.386, 4.152], [6.848, 7.269, 4.471], [6.825, 0.464, 0.83], [5.348, 7.364, 0.62], [5.831, 4.488, 4.278], [0.463, 3.777, 6.497], [8.477, 6.503, 10.308], [2.374, 7.969, 1.523], [10.944, 10.444, 1.422], [0.197, 6.197, 9.785], [0.435, 4.599, 1.139], [0.927, 8.438, 4.429], [5.182, 1.44, 10.231], [9.517, 1.343, 10.905], [6.572, 9.383, 6.277], [4.921, 10.984, 7.853], [9.357, 9.757, 7.601], [9.106, 8.545, 4.977], [0.233, 2.5, 3.312], [3.781, 2.093, 1.773], [7.279, 3.21, 9.772]], "Si": [[7.98, 1.574, 3.739], [5.569, 11.05, 10.957], [3.851, 10.497, 4.27], [9.598, 0.273, 7.268]]}}, "run_times": ["r²SCAN response to a field in our DFT code, 4 runs (97 to 102 atoms): 26 to 33 s each on one H100."]}